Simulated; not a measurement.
{"formula": "W2C", "space_group": "P-31m", "property": "dilute substitutional solute", "of": {"solute": "Al"}, "method": {"name": "r²SCAN supercell, relaxed in a fixed cell and corrected for its strain", "program": "dft", "known_error": "In pure non-magnetic metals, plain r²SCAN missed 22 measured heats of solution by 0.13 eV on average and up to 0.5, 32 changes of volume by 0.6 Å³ and up to 3.8, with transition metals' the worst, and 18 bindings with a vacancy by 0.07 eV and up to 0.2, and all three heats at saturation were 0.3 to 0.7 eV too high; no compound was checked."}, "notes": ["One atom of Al took the place of one of W or C in a supercell of 72 atoms that repeats every 9.5 Å, and the atoms were relaxed in the fixed cell. Each of three unlike sites was calculated.", "An element's sites are numbered in the order in which the structure lists them.", "The values leave out spin–orbit coupling."], "caution": "Some of these results are doubtful; see the notes after them.", "structure": {"cell": {"a": 5.226, "c": 4.744}, "sites": [["W", "6k", 0.3321, 0, 0.2476], ["C", "1a", 0, 0, 0], ["C", "2d", "1/3", "2/3", 0.5]], "relaxed_in": "r²SCAN", "starting_structure": "a calculated one from the Open Quantum Materials Database"}, "values": {"replaces": "W", "heat_of_solution_from_its_element_eV": 0.1, "chemical_potential_of_the_replaced_atom_for_that_heat_from_its_element_eV": 0.0, "heat_of_solution_at_saturation_eV": 0.43, "change_of_volume_Å3_per_solute_atom": -1.3}, "ground_state": {"method": "r²SCAN", "program": "dft", "energy_above_hull_meV_per_atom": 127, "magnetic_order": "none"}, "notes_on_the_results": {"notes": ["Its heat of solution on W is 0.10 eV, counted from fcc Al (space group Fm-3m). By these energies the host lies above a mixture of other phases, and so can't grow in equilibrium. The conditions that those would set stand in for its growth, with a chemical potential, counted from the element at 0 K, of 0.00 eV for W. The heat would be 3.91 eV on C1 and 4.95 eV on C2. At saturation the heat on W is 0.43 eV, with chemical potentials, counted from the elements at 0 K, of −0.33 eV for Al and 0.00 eV for W, in equilibrium with elemental W and solid W₃Al (structure by analogy). That heat depends on how stable solid W₃Al really is, for which only a predicted structure was used. The higher the heat at saturation, the less dissolves. The host lies 127 meV per atom above its competing phases of other formulas, and is taken as level with them for the chemical potentials, which is a convention: setting them by the host and some of those phases could move a heat by many times that much.", "With the Al on W, relaxing moves the nearest atoms: 3 C by 0.04 Å inwards. The Al ends 0.14 Å off the site, and as nearest neighbours has 3 C at 2.10 Å. By the cell's stress and the host's bulk modulus, each atom of Al would shrink the crystal by 1.3 Å³, or 11% of a mean atom's volume. This state has no moments, and no run started with one on the solute.", "On C1 the Al would change the volume by +11.0 Å³, ends 1.18 Å off the site, and has 3 W at 2.33 Å. On C2 it would change the volume by +13.7 Å³, ends 0.70 Å off the site, and has 6 W at 2.33 to 2.67 Å.", "No site between the atoms was calculated. Each cell was relaxed again after the Al had been pushed 0.3 Å off its place, so that no symmetry could hold it. That lowered the cell's energy by 2.25 eV for the lone Al on C1 and 0.11 eV for the lone Al on C2, and the results above are for those forms. A lower form may still have been missed. Zero-point motion and the entropy of vibrations are left out.", "The remaining notes are on the crystal's structure and ground state.", "Another structure of this formula, one from the Materials Project in space group Pbcn, lies 16 meV per atom below the crystal."]}, "run_times": {"this_property": ["Choice of a supercell: 2 s on 16 vCPUs (AMD EPYC).", "r²SCAN single point (9 atoms, 1,536 k-points): 30 s on 4 vCPUs (AMD EPYC).", "r²SCAN single point, 4 runs: from 3 s (9 atoms, 1,536 k-points) to 8 s (72 atoms, 192 k-points) on one H100 GPU, summing to 22 s.", "r²SCAN single point, 8 runs: from 7 s (9 atoms, 1,536 k-points) to 6.6 min (72 atoms, 192 k-points) on 16 vCPUs, summing to 23 min.", "r²SCAN relaxation in a fixed cell, 3 runs (72 atoms, 3×3×3 k-mesh): from 4 s (5 steps) to 5 s (6 steps) on one H100 GPU, summing to 15 s.", "r²SCAN relaxation in a fixed cell, 8 runs (72 atoms, 3×3×3 k-mesh): from 60 s (5 steps) to 4.9 min (9 steps) on 16 vCPUs, summing to 20 min.", "Together these used 12 vCPU-hours and 37 s of an H100.", "Its runs, timed or not, include those on the perfect crystal, but not any shared ones behind its elements' energies and its competing phases."]}}